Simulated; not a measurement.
{"formula": "Tl3CdPu2S6", "space_group": "C2/m", "property": "band gap", "method": {"name": "HSE06, without phonons or spin–orbit coupling", "program": "dft", "known_error": "We have no test on such magnets, and in our tests on four magnetic dioxides of actinides HSE06 missed the measured gap by 0.3 eV on average."}, "notes": ["Whether the gap is direct is judged in the zone of the magnetic cell, which is 4 times as large as the crystal's primitive cell and folds its bands.", "Spin–orbit coupling, which is left out, may narrow or close this gap.", "In our tests on 202 insulators with thallium, it took 0.15 eV off the gap in the median, and up to 1.0.", "HSE06 with spin–orbit coupling isn't set up here for magnets.", "The remaining notes are on the crystal's structure and ground state.", "A partly filled 5f shell has several states in r²SCAN, and a calculation can end in one that is up to 0.1 eV per atom above the lowest, with another gap and another ranking of the magnetic orders.", "r²SCAN puts the filled 5f levels of plutonium too high and the empty ones too low, so the real gap may be much wider than r²SCAN's.", "The ground state's band edges weren't searched for again with spin–orbit coupling, so its gap with that may be too wide. The ground state's two gaps alone don't show whether spin–orbit coupling has inverted the bands.", "r²SCAN+rVV10 can choose the wrong magnetic order, or give one to a crystal that really has none."], "caution": "Some of these results are doubtful; see the notes after them.", "values": {"band_gap_eV": 0.42, "gap_type": "direct", "least_direct_gap_eV": 0.42, "band_gap_with_spin_orbit_eV": null}, "structure": {"cell": {"a": 6.943, "b": 11.966, "c": 7.765, "beta": 106.98}, "sites": [["Tl", "2a", 0, 0, 0], ["Tl", "4g", 0, 0.3361, 0], ["Cd", "2d", 0, 0.5, 0.5], ["Pu", "4h", 0, 0.1673, 0.5], ["S", "4i", 0.23, 0, 0.6971], ["S", "8j", 0.2367, 0.331, 0.7037]], "relaxed_in": "r²SCAN+rVV10", "starting_structure": "a calculated one from the Alexandria database"}, "ground_state": {"method": "r²SCAN+rVV10", "program": "dft", "energy_above_hull_meV_per_atom": 22, "band_gap_eV": 0.1, "band_gap_with_spin_orbit_eV": 0.07, "magnetic_order": "antiferromagnetic"}, "notes_on_the_results": {"notes": ["HSE06's state is the lower of two that were found with the d or f orbitals filled differently, by 1 meV per atom.", "The remaining notes are on the crystal's structure and ground state.", "The ground state's moments on plutonium are the spins alone, without the orbital moments that spin–orbit coupling brings. The real moments on plutonium, and their order, may be quite different, or they may vanish.", "In its magnetic order, a distortion shifts atoms by up to 0.04 Å, which is averaged out in the structure that is given."]}, "run_times": {"this_property": ["HSE06 single point with band energies, 3 runs (48 atoms, 4 k-points, spin-polarised): from 85 min to 1.8 h (both of those: bands at 5 k-points) on 32 vCPUs (Intel Xeon), summing to 4.7 h.", "PBEsol+U single point (48 atoms, 4 k-points, spin-polarised): 6.5 min on 4 vCPUs (Intel Xeon).", "PBEsol+U single point (48 atoms, 4 k-points, spin-polarised): 10 min on 16 vCPUs (Intel Xeon).", "PBEsol+U search for the lowest filling of the orbitals (48 atoms, 4 k-points, spin-polarised, light settings): 39 min on 16 vCPUs (Intel Xeon).", "Together these used 164 vCPU-hours."]}}